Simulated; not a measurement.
{"formula": "MnAl2TiO6", "space_group": "R3", "property": "band gap and magnetic moments under pressure", "method": {"name": "r²SCAN+U (U = 1.7 eV on Mn and 1.4 eV on Ti), from cells of slightly less and more volume with the shape and atoms relaxed, at 0 K", "program": "dft", "known_error": "In our tests of r²SCAN on nine mostly stiff crystals without moments, the gap's dE/d ln V was on average 1.0 eV from the measured one and its dE/dP 7 meV per GPa, though a soft crystal's error per GPa can be many times that, and those tests say nothing of a magnet's slopes."}, "notes": ["The remaining notes are on the crystal's structure and ground state.", "In our tests on oxides of divalent Mn or Ni, the gap in r²SCAN with a U was mostly too narrow, by up to 1.8 eV.", "r²SCAN+U can choose the wrong magnetic order, or give one to a crystal that really has none."], "structure": {"cell": {"a": 4.983, "c": 13.307}, "sites": [["Mn", "3a", 0, 0, 0], ["Al", "3a", 0, 0, 0.2199], ["Al", "3a", 0, 0, 0.7206], ["Ti", "3a", 0, 0, 0.514], ["O", "9b", 0.0294, 0.3421, 0.7936], ["O", "9b", 0.0717, 0.718, 0.2882]], "relaxed_in": "r²SCAN+U (U = 1.7 eV on Mn and 1.4 eV on Ti)", "starting_structure": "a calculated one from the Alexandria database"}, "values": {"gap_slope_with_pressure_meV_per_GPa": -8.6, "gap_slope_with_log_volume_eV": 1.81, "least_direct_gap_slope_with_log_volume_eV": 1.86, "log_moment_slope_with_log_volume": 0.06, "hydrostatic_bulk_modulus_GPa": 211}, "ground_state": {"method": "r²SCAN+U", "program": "dft", "energy_above_hull_meV_per_atom": 60, "band_gap_eV": 2.49, "magnetic_order": "antiferromagnetic"}, "notes_on_the_results": {"notes": ["With 2% less and more volume (steps of 0.02 in ln V), and the shape and atoms relaxed, in the same magnetic order, the pressure changes by +4.37 and −4.05 GPa, which is a bulk modulus of 211 GPa. Each 1% of volume changes a by 0.28% and c by 0.44%.", "The r²SCAN+U gap changes by −37 meV when squeezed and by +36 meV when stretched, so dE/d ln V is 1.81 eV and dE/dP is −8.6 meV per GPa.", "The least direct gap changes by −38 meV when squeezed and by +37 meV when stretched, so its dE/d ln V is 1.86 eV and its dE/dP is −8.8 meV per GPa.", "The integral of the spin density's size, which is 0.49 μB per atom, changes by −0.11% when squeezed and by +0.11% when stretched, so d ln m/d ln V is 0.06."]}, "run_times": {"this_property": ["r²SCAN+U relaxation in a fixed cell, 5 runs (20 atoms, 242 k-points, spin-polarised): from 15 s (1 step) to 33 s (5 steps) on 16 vCPUs (AMD EPYC), summing to 2.1 min.", "r²SCAN+U single point with band energies, 3 runs (20 atoms, 242 k-points, bands at 35 k-points, spin-polarised): 16 to 18 s each on 16 vCPUs (AMD EPYC), summing to 50 s.", "Together these used 48 vCPU-minutes."]}}